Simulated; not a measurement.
{"formula": "CeWO4Cl", "space_group": "P2_1/c", "property": "the band gap in the modified Becke–Johnson potential, a semilocal stand-in for a hybrid", "method": {"name": "the mBJ potential, starting from the crystal as relaxed in r²SCAN+U (U = 1 eV on Ce and 3 eV on W)", "program": "VASP 6.6.1", "in_general": "Tran and Blaha's potential (2009) is made for gaps. It is self-consistent on the ground state's structure and magnetic order, without spin–orbit coupling. In our tests against measured gaps, it erred by 0.2 eV without bias for 29 common s–p semiconductors, where r²SCAN was 0.55 too low. mBJ averaged 0.7 too low for wide-gap insulators, 0.4 for empty d shells and 1.3 for copper(I). Open d shells can be far off. VASP gives the potential and its levels, and our own scripts find the band edges."}, "structure": {"cell": {"a": 19.69, "b": 5.961, "c": 7.734, "beta": 101.31}, "sites": [["Ce", "4e", 0.1049, 0.193, 0.1787], ["Ce", "4e", 0.3951, 0.6947, 0.574], ["W", "4e", 0.1776, 0.7486, 0.4875], ["W", "4e", 0.3225, 0.248, 0.8104], ["O", "4e", 0.1333, 0.0188, 0.4734], ["O", "4e", 0.1353, 0.0138, 0.91], ["O", "4e", 0.1701, 0.6854, 0.7148], ["O", "4e", 0.2321, 0.2482, 0.241], ["O", "4e", 0.2679, 0.7419, 0.0091], ["O", "4e", 0.3295, 0.1851, 0.0449], ["O", "4e", 0.3652, 0.5136, 0.2759], ["O", "4e", 0.3667, 0.5186, 0.8398], ["Cl", "4e", 0.0103, 0.734, 0.6311], ["Cl", "4e", 0.4896, 0.234, 0.1206]], "relaxed_in": "r²SCAN+U (U = 1 eV on Ce and 3 eV on W)", "starting_structure": "a measured one from the Crystallography Open Database"}, "values": {"band_gap_in_mBJ_in_eV": null, "excess_of_the_least_direct_gap_over_the_band_gap_in_mBJ_in_eV": null}, "notes_on_the_results": {"notes": ["Band gap in mBJ, by VASP, on the structure and in the magnetic order that r²SCAN+U gave: not settled, since the electrons did not reach self-consistency. VASP's last run ended with a residual of 0.0939 in the density, where under 0.02 is needed."]}, "run_times": {"this_calculation": ["VASP, mBJ ground state and band-edge search, including its r²SCAN+U start, with its SCF unconverged, 2 runs (56 atoms, 12 k-points, spin-polarised): 88 min to 5.0 h each on 60 vCPUs (AMD EPYC)."]}}